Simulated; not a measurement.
{"formula": "Ca2RuP4", "space_group": "P2_1/c", "property": "refractive index and optical absorption", "method": {"name": "r²SCAN by independent particles, moved to HSE06's gap, without excitons, local fields, phonons or spin–orbit coupling", "program": "dft"}, "notes": ["The onsets share the error of HSE06's gap. In our tests on 13 compounds of Ru, Rh or Os without moments, to which it gave under 2.3 eV, HSE06's gap was always wider than the measured one, by 0.35 eV on average.", "Coordinates of k are in the reciprocal axes of the conventional cell."], "caution": "Some of these results are doubtful; see the notes after them.", "values": {"refractive_index_at_long_wavelengths": 3.59, "electronic_permittivity": 12.9, "refractive_index_at_589_nm": 3.72, "refractive_index_at_589_nm_by_polarisation": {"at 9° from a": 3.64, "along b": 3.58, "nearly perpendicular to the ab plane": 3.97}, "birefringence_at_long_wavelengths": 0.49, "birefringence_at_589_nm": 0.391, "abbe_number": null, "onset_of_direct_absorption_at_1_per_μm_eV": 1.15, "onset_above_band_gap_eV": 0.37, "onset_of_direct_absorption_at_10_per_μm_eV": 1.5, "direct_absorption_at_589_nm_per_μm": 24, "efficiency_of_an_ideal_solar_cell_0.5_μm_thick_by_direct_absorption_percent": 19.2}, "structure": {"cell": {"a": 7.577, "b": 5.975, "c": 5.977, "beta": 91.72}, "sites": [["Ca", "4e", 0.3266, 0.0057, 0.7306], ["Ru", "2a", 0, 0, 0], ["P", "4e", 0.0394, 0.634, 0.8693], ["P", "4e", 0.2868, 0.5049, 0.7314]], "relaxed_in": "r²SCAN", "starting_structure": "a calculated one from the Alexandria database"}, "ground_state": {"method": "r²SCAN", "program": "dft", "energy_above_hull_meV_per_atom": 67, "magnetic_order": "none"}, "notes_on_the_results": {"notes": ["The shift to HSE06's gap, of 0.55 eV, is probably set by d or f levels. It would then be false for the other transitions, and this spectrum far from the real one.", "Every transition is moved up by 0.55 eV, which makes the least direct gap 1.09 eV, as in HSE06. The band gap in HSE06 is 0.78 eV, and without phonons nothing is absorbed between the two.", "The transition across r²SCAN's least direct gap, at a point near k = (0.24, 0, −0.29), is weak: its Kane energy 2|p|²/m is 0.13 eV, as a mean over polarisations. The first transition at that point whose mean Kane energy is 1 eV or more lies 1.88 eV higher.", "Some polarisation reaches 1 per μm at 1.11 eV, and at 1.40 eV all of them do, a spread of 0.30 eV. The first polarisation lies along b and the last at 29° from c, 90° apart.", "Up to 8 eV, the mean ε₂, smoothed by 0.1 eV, has peaks of 8.6 at 2.0 eV and 15 at 3.6 eV.", "Light of 589 nm lies above the direct gap, so the index there is the real part of a complex one, which we haven't tested and which can change fast with the wavelength. The mean index doesn't rise from 656 nm to 486, where it is 3.96 and 3.44, so it has no Abbe number.", "Sunlight (AM1.5G) offers 56.0 mA/cm² above the band gap of 0.78 eV, of which a film 500 nm thick on a mirror, with no reflection at its front, absorbs 42.8 by direct transitions. With only the radiative loss of a perfect absorber with that gap, a film's efficiency would be 19.2%. That is as uncertain as the absorption near the edge.", "The shift exceeds the gap that it corrects, so the strength of the absorption near the edge is uncertain.", "The remaining notes are on the crystal's structure and ground state.", "In r²SCAN, a gap as narrow as this crystal's is often half the real one, or less."], "on_the_method": {"known_error": "In our test on pyrite, in which so large a shift was set by d levels, this method put the edge of absorption over 1 eV too high."}}, "run_times": {"this_property": ["HSE06 single point with band energies (14 atoms, 64 k-points, bands at 4 k-points): 28 s on 16 vCPUs (AMD EPYC).", "r²SCAN single point with independent-particle optics (14 atoms, 120 k-points, 60-point k-mesh for the optics, 139 bands, k·p interpolation between the k-points): 86 s on 4 vCPUs (AMD EPYC).", "r²SCAN single point with independent-particle optics (14 atoms, 120 k-points, 1 k-point for the optics, 50 empty bands): 34 s on 4 vCPUs (AMD EPYC).", "Together these used 15 vCPU-minutes."]}}